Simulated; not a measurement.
{"formula": "CsTl", "space_group": "Fddd", "property": "band gap under pressure", "method": {"name": "r²SCAN, from cells of slightly less and more volume with the shape and atoms relaxed, at 0 K", "program": "dft", "known_error": "In our tests of r²SCAN on nine mostly stiff crystals without moments, the gap's dE/d ln V was on average 1.0 eV from the measured one and its dE/dP 7 meV per GPa, though a soft crystal's error per GPa can be many times that."}, "notes": ["The slopes leave out spin–orbit coupling, which can change them."], "caution": "Some of these results are doubtful; see the notes after them.", "values": {"gap_slope_with_pressure_meV_per_GPa": 33.8, "gap_slope_with_log_volume_eV": -0.34, "least_direct_gap_slope_with_log_volume_eV": -1.23, "hydrostatic_bulk_modulus_GPa": 10.0}, "structure": {"origin_choice": 2, "cell": {"a": 9.43, "b": 15.169, "c": 32.697}, "sites": [["Cs", "16f", 0.125, 0.2538, 0.125], ["Cs", "16g", 0.125, 0.125, 0.2749], ["Cs", "16g", 0.125, 0.125, 0.466], ["Tl", "16f", 0.125, 0.5027, 0.125], ["Tl", "32h", 0.0596, 0.3719, 0.9283]], "relaxed_in": "r²SCAN", "starting_structure": "a calculated one from the Open Quantum Materials Database"}, "ground_state": {"method": "r²SCAN", "program": "dft", "energy_above_hull_meV_per_atom": 0, "band_gap_eV": 0.46, "band_gap_with_spin_orbit_eV": 0.43, "magnetic_order": "none"}, "notes_on_the_results": {"notes": ["With 2% less and more volume (steps of 0.02 in ln V), and the shape and atoms relaxed, the pressure changes by +0.21 and −0.19 GPa, which is a bulk modulus of 10.0 GPa. Each 1% of volume changes a by 0.38%, b by 0.23% and c by 0.38%.", "The r²SCAN gap changes by +6 meV when squeezed and by −8 meV when stretched, so dE/d ln V is −0.34 eV and dE/dP is 33.8 meV per GPa.", "The least direct gap changes by +25 meV when squeezed and by −25 meV when stretched, so its dE/d ln V is −1.23 eV and its dE/dP is 123.9 meV per GPa.", "A slope of under 1 eV in the volume is within the method's error, so even its sign is unsure.", "The remaining notes are on the crystal's structure and ground state.", "The ground state's band edges weren't searched for again with spin–orbit coupling, so its gap with that may be too wide.", "In r²SCAN, a gap as narrow as this crystal's is often half the real one, or less."]}, "run_times": {"this_property": ["r²SCAN relaxation in a fixed cell, 6 runs (24 atoms, 48 k-points): from 22 s to 83 s (both of those: 4 steps) on 16 vCPUs, summing to 4.0 min.", "r²SCAN single point with band energies, 3 runs (24 atoms, 20 k-points): from 12 s (bands at 31 k-points) to 48 s (bands at 28 k-points) on 16 vCPUs, summing to 94 s.", "Together these used 90 vCPU-minutes."]}}